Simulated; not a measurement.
{"reaction": "[Ga(H₂O)₆]³⁺ + NO₂⁻ ⇌ [Ga(NO₂)(H₂O)₅]²⁺ + H₂O", "what": "Binding of NO₂⁻, to give Ga(III) with 1 × nitrite, at a net charge of +2", "ligand": {"name": "nitrite", "as_a_neutral_molecule": "HNO₂", "SMILES_without_its_movable_protons,_and_with_its_donors_numbered": "[O-:1][N:3]=[O:2]"}, "about": "An equilibrium in water at 25 °C and infinite dilution, of the sort that decides what wet etches, cleans and polishes dissolve and keep in solution. A complex here has one central atom, and is given in its lowest form found, with whatever number of bound waters that has. Ions and ligands are crossed to fill series, so many of these species would really precipitate, polymerise or react further, or form too slowly to be seen, and none of that is considered.", "series": ["Binding of NO₂⁻, to give M(III) with 1 × nitrite, at a net charge of +2", "Binding of L, with a charge of −1, to give Ga(III) with 1 × L, at a net charge of +2", "Binding of NO₂⁻, to give Ga(III) with n × nitrite, at a net charge of +3 − n"], "method": {"solvent": "There are two models of the water, both inside a continuum. The fuller one gives each solute 12 explicit outer waters, beyond any that are bound to its centre. The other has no outer waters. The continuum has no hydrogen bonds, and hydrates small or highly charged ions too weakly, so without outer waters a reaction that neutralises charge is often too favourable by many powers of ten.", "structures": "The learned potential OrbMol-v2, with a cheap continuum and corrections from DFT, searched the number of bound waters, the donors, the protons' places, the shape and the conformation. The lowest forms were then relaxed in B3LYP-D4 by PySCF, in C-PCM water with SMD's radii, with def2-SVP on H to F, def2-TZVP on heavier atoms (less the main groups' f functions), and diffuse functions on N, chalcogens and halogens. They were ranked by their free energy in ωB97M-V, the main method, less 8 kJ/mol for each bound water, which is our estimate of its gain from outer waters. The lowest was given outer waters, as were any close second and any likely form with one or two more bound waters, which may last only among outer ones. The lowest of those was then taken, by that method and the potential's vibrations, or by DFT's own where those were in doubt. It's used in every method. The model with no outer waters uses the form from which that cluster was begun, which needn't be its own lowest. Except under its clusters, a species is described below as it is with no outer waters.", "outer_waters": "The learned potential searched about 250 arrangements of the outer waters on that form, and B3LYP-D4 relaxed the whole of the likeliest cluster in which the solute keeps its protons and ligands. Its vibrations are from one-sided differences of DFT's forces, less the potential's estimate of their anharmonic error. A solute X has the chemical potential of X(H₂O)₁₂, less that of (H₂O)₁₂ at a twelfth of the liquid's concentration. One minimum so stands for the liquid's many arrangements. Bound waters may come off as it relaxes, which leaves more than 12 outer ones, and those further ones are subtracted at water's own chemical potential. The solute's conformation isn't searched again among the waters, so it may keep an inner hydrogen bond that they would really open. A free ligand, or an ion with only water's ligands, usually has the mean of two or three independent searches. Any CCSD(T) value with outer waters is ωB97M-V's, plus what CCSD(T) changes in the reaction without them, in which each proton is for this counted as H₃O⁺ less H₂O. There is none if a species has another form among the waters.", "free_energies": "All methods share the terms for nuclear motion: a rigid rotor with B3LYP-D4's unscaled harmonic vibrations, from differences of its forces, with Grimme's free-rotor entropy for modes under about 100 cm⁻¹. Small imaginary wavenumbers, which waters' nearly free turns often give, count as real. The terms include the spin's multiplicity and the symmetry number, which for a complex and its clusters is that of its donors on the nearest ideal polyhedron, halved if it's chiral and its ligand isn't. A linear complex has the whole molecule's, if that is larger. Other forms, conformers and orbital degeneracy aren't counted. Solutes are at 1 mol/L, and water is the pure liquid.", "energies": "Final energies are single points by PySCF, in the def2-TZVPD basis with density fitting, in SMD's continuum of water at 25 °C, with SMD18's radii for Br and I and at least 2 Å for each metal. Elements past Kr have def2's scalar-relativistic core potentials, and there is no other relativity, no spin–orbit coupling and no counterpoise correction. The second continuum is C-PCM, with 1.2 times the van der Waals radii (1.32 Å for H, and at least 2.4 Å for metals) and no surface tensions. The values in a vacuum are on the same structures. There most ions with two or more negative charges don't bind their last electrons, which only the basis holds in. CCSD(T) is a composite estimate of its basis limit in a vacuum, with ωB97M-V's solvation energy added: Hartree–Fock in quadruple zeta, MP2's correlation extrapolated from triple and quadruple zeta (both by PySCF), and Psi4's DLPNO-CCSD(T) less its local MP2 in triple zeta, with its normal cut-offs, but for a tight one on pairs and looser ones on triples. The bases are jun-cc-pV(n+d)Z for H, B to F and Al to Cl, cc-pwCVnZ for the d block, and aug-cc-pwCVnZ less its highest diffuse shell for the heavier p block, with core potentials from Cu on. The d block's outer cores and the heavier p block's d shells are correlated, and other cores are frozen. On 14 small reactions of ours, the local approximation was 0.014 eV (0.6% of their mean size) from canonical CCSD(T) on average, and at most 0.04 eV (3%), and bound every complex a little too weakly.", "water": "With outer waters, a water molecule's chemical potential is the step from (H₂O)₁₂ to (H₂O)₁₃, by the means of about 16 searches of each. Without them, it's that of one molecule in the continuum, at 55.34 mol/L.", "properties": "Charges, spins and Wiberg's bond orders are of ωB97M-V's orbitals in SMD, in intrinsic atomic orbitals that are built on the free atoms' Hartree–Fock orbitals. The frontier levels are that calculation's too, where the lowest empty one is often a diffuse state, and the dipole is about the centre of mass.", "tests": "Of 464 species that were searched again with twice the starts, 13 came out over 14 kJ/mol lower with outer waters, which is 2.5 powers of ten in a constant, and 13 as much higher. The largest fall was 25 kJ/mol. Of 925 searches of outer waters on ions that had several, 1 ended over 25 kJ/mol above their middle one, or the lower of two. Such a stray is left out, but wouldn't be noticed in a complex with a ligand, which nearly always has only one. In 189 reactions with no outer waters, ωB97M-V/def2-QZVPPD was 2.9 kJ/mol from the main method on average (4.2% of their free energies' mean size). In 189 reactions with no outer waters, ωB97M-V by Psi4 was 0.9 kJ/mol from the main method on average (1.3% of their free energies' mean size).", "runs": "The runs below include those on rival forms, whose warnings needn't apply to the forms that are used."}, "results": [{"model": "with 12 outer waters", "equation": "[Ga(H₂O)₆]³⁺ + NO₂⁻ ⇌ [Ga(NO₂)(H₂O)₅]²⁺ + H₂O", "known_error": "Against 553 binding constants that were measured, or follow from measured constants, ωB97M-V's values with 12 outer waters were 2.5 powers of ten off on average (50% of their mean size), with a mean error of +1.8. The other methods' average misses were: PBE0-D3(BJ) 3.3, r²SCAN-D4 2.9, CCSD(T) 2.5 (on 131). Between like-charged cases that differ only in the ion or the ligand, the 2741 changes were off by 67% of their measured mean size, and 92% of the 1754 of a power of ten or more had the right sign. Within one oxidation state, the 2708 changes were off by 67% of their measured mean size, and 92% of the 1736 of a power of ten or more had the right sign. The check of ωB97M-V, whose marks were 2 powers of ten, 50% and 85%, was missed. For the 172 with a ligand that we class, like this one, as binding by two donors, the mean error was +2.3, with a standard deviation of 1.8. For the 51 with this case's charges, the mean error was +0.3, with a standard deviation of 2.1. For the 7 with this ion, the mean error was +3.3, with a standard deviation of 3.2. For the 2 with this ligand, the mean error was +1.4.", "scatter": "Independent searches of one solute's outer waters scatter by about 6 kJ/mol, which here is a standard deviation of about 1.3 in the value.", "log₁₀ K of binding": {"ωB97M-V": 2.6, "PBE0-D3(BJ)": 3.0, "r²SCAN-D4": 2.5, "CCSD(T)": 4.4}, "agreement": "The 4 methods agree in sign, and span 1.9, or 73% of ωB97M-V's value. They share the structures and the model of the water, whose errors aren't in that spread."}, {"model": "with no outer waters", "equation": "[Ga(H₂O)₆]³⁺ + NO₂⁻ ⇌ [Ga(NO₂)(H₂O)₅]²⁺ + H₂O", "known_error": "Against 553 binding constants that were measured, or follow from measured constants, ωB97M-V's values with no outer waters were 9.3 powers of ten off on average (185% of their mean size), with a mean error of +9.3. The other methods' average misses were: PBE0-D3(BJ) 10.0, r²SCAN-D4 10.1, LC-ωPBE-D3(BJ) 10.4, CCSD(T) 9.1 (on 188). Between like-charged cases that differ only in the ion or the ligand, the 2741 changes were off by 121% of their measured mean size, and 93% of the 1754 of a power of ten or more had the right sign. Within one oxidation state, the 2708 changes were off by 120% of their measured mean size, and 93% of the 1736 of a power of ten or more had the right sign. The check of ωB97M-V, whose marks were 2 powers of ten, 50% and 85%, was missed. For the 172 with a ligand that we class, like this one, as binding by two donors, the mean error was +9.8, with a standard deviation of 4.6. For the 51 with this case's charges, the mean error was +10.5, with a standard deviation of 5.4. For the 7 with this ion, the mean error was +16.2, with a standard deviation of 8.6. For the 2 with this ligand, the mean error was +3.7.", "log₁₀ K of binding": {"ωB97M-V": 7.3, "PBE0-D3(BJ)": 7.1, "r²SCAN-D4": 7.9, "LC-ωPBE-D3(BJ)": 6.8, "CCSD(T)": 9.1}, "agreement": "The 5 methods agree in sign, and span 2.3, or 32% of ωB97M-V's value. They share the structures and the model of the water, whose errors aren't in that spread.", "in_another_continuum": {"ωB97M-V in C-PCM": 13.0}}], "free_energy's_parts_kJ_per_mol": {"ωB97M-V energy in a vacuum": -1221.9, "ωB97M-V SMD solvation": 1171.2, "B3LYP-D4 nuclear motion, with spin and symmetry": 9.1, "total with no outer waters": -41.6, "ωB97M-V change to the model with outer waters": 26.7, "total with 12 outer waters": -14.9}, "species": [{"species": "[Ga(H₂O)₆]³⁺", "spin": "singlet", "coordination_number": 6, "shape": "octahedral", "bonds_to_the_centre": [{"donor": "H₂O", "B3LYP-D4_lengths_Å": [1.991, 1.992, 1.993, 1.997, 1.997, 1.997], "ωB97M-V_bond_orders": [0.4, 0.4, 0.4, 0.41, 0.41, 0.41]}], "ωB97M-V_charges_e": {"Ga": 1.45, "H₂O, on average": 0.26}, "most_positive_proton": {"on": "O", "ωB97M-V_charge_e": 0.459, "B3LYP-D4_bond_length_Å": 0.974}, "ωB97M-V_levels_eV": {"highest filled": -13.334, "lowest empty": 0.024}, "ωB97M-V_dipole_D": 5.44, "ωB97M-V_SMD_solvation_energy_kJ_per_mol": -2002.0, "CCSD_T1_diagnostic": 0.0099, "B3LYP-D4_zero_point_energy_kJ_per_mol": 399.4, "symmetry_number": 24, "searched": {"relaxations by the learned potential": 264, "constitutions ranked by DFT": 7, "forms that DFT began to relax": 4}, "its_clusters_with_outer_waters": [{"hydrogen_bonds_given_to_the_outer_waters": 12, "hydrogen_bonds_taken_from_them": 1, "ωB97M-V_charge_on_them_e": 1.03, "B3LYP-D4_bonds_to_the_centre_Å": {"H₂O": [1.981, 1.985, 1.989, 1.994, 2.031, 2.034]}, "ωB97M-V_chemical_potential_less_that_with_no_outer_waters_kJ_per_mol": -91.6}, {"hydrogen_bonds_given_to_the_outer_waters": 12, "hydrogen_bonds_taken_from_them": 2, "ωB97M-V_charge_on_them_e": 1.04, "B3LYP-D4_bonds_to_the_centre_Å": {"H₂O": [1.981, 1.982, 1.991, 1.997, 2.013, 2.026]}, "ωB97M-V_chemical_potential_less_that_with_no_outer_waters_kJ_per_mol": -92.7}, {"hydrogen_bonds_given_to_the_outer_waters": 12, "hydrogen_bonds_taken_from_them": 1, "ωB97M-V_charge_on_them_e": 1.04, "B3LYP-D4_bonds_to_the_centre_Å": {"H₂O": [1.988, 1.988, 1.991, 1.993, 2.008, 2.031]}, "ωB97M-V_chemical_potential_less_that_with_no_outer_waters_kJ_per_mol": -103.5}]}, {"species": "NO₂⁻", "spin": "singlet", "ωB97M-V_most_negative_donor's_charge_e": -0.6, "ωB97M-V_levels_eV": {"highest filled": -8.761, "lowest empty": 1.874}, "ωB97M-V_dipole_D": 0.68, "ωB97M-V_SMD_solvation_energy_kJ_per_mol": -277.5, "CCSD_T1_diagnostic": 0.0235, "B3LYP-D4_zero_point_energy_kJ_per_mol": 20.8, "symmetry_number": 2, "searched": {"relaxations by the learned potential": 132, "constitutions ranked by DFT": 1, "forms that DFT began to relax": 2}, "its_clusters_with_outer_waters": [{"hydrogen_bonds_given_to_the_outer_waters": 0, "hydrogen_bonds_taken_from_them": 5, "ωB97M-V_charge_on_them_e": -0.32, "ωB97M-V_chemical_potential_less_that_with_no_outer_waters_kJ_per_mol": 7.4}, {"hydrogen_bonds_given_to_the_outer_waters": 0, "hydrogen_bonds_taken_from_them": 5, "ωB97M-V_charge_on_them_e": -0.29, "ωB97M-V_chemical_potential_less_that_with_no_outer_waters_kJ_per_mol": 0.9}, {"hydrogen_bonds_given_to_the_outer_waters": 0, "hydrogen_bonds_taken_from_them": 5, "ωB97M-V_charge_on_them_e": -0.32, "ωB97M-V_chemical_potential_less_that_with_no_outer_waters_kJ_per_mol": 3.1}]}, {"species": "[Ga(NO₂)(H₂O)₅]²⁺", "spin": "singlet", "coordination_number": 6, "shape": "octahedral", "opposite_each_other": ["H₂O and H₂O", "H₂O and H₂O", "H₂O and O of NO₂"], "bonds_to_the_centre": [{"donor": "O of NO₂", "B3LYP-D4_lengths_Å": [1.951], "ωB97M-V_bond_orders": [0.47]}, {"donor": "H₂O", "B3LYP-D4_lengths_Å": [2.002, 2.003, 2.011, 2.014, 2.019], "ωB97M-V_bond_orders": [0.4, 0.4, 0.39, 0.39, 0.38]}], "ωB97M-V_charges_e": {"Ga": 1.39, "NO₂": -0.61, "H₂O, on average": 0.24}, "most_positive_proton": {"on": "O", "ωB97M-V_charge_e": 0.458, "B3LYP-D4_bond_length_Å": 0.974}, "ωB97M-V_levels_eV": {"highest filled": -10.164, "lowest empty": 0.198}, "ωB97M-V_dipole_D": 20.74, "ωB97M-V_SMD_solvation_energy_kJ_per_mol": -1077.5, "CCSD_T1_diagnostic": 0.0141, "B3LYP-D4_zero_point_energy_kJ_per_mol": 359.9, "symmetry_number": 4, "searched": {"relaxations by the learned potential": 176, "constitutions ranked by DFT": 14, "forms that DFT began to relax": 9}, "other_forms": [{"form": "[Ga(NO₂)(H₂O)₄]²⁺", "spin": "singlet", "shape": "capped octahedral", "donors": {"O of NO₂": 2, "N of NO₂": 1, "H₂O": 4}, "free_energy_above_it_with_no_outer_waters_kJ_per_mol": {"ωB97M-V": 8.0, "PBE0-D3(BJ)": 7.4, "r²SCAN-D4": 9.8, "LC-ωPBE-D3(BJ)": 6.4}}, {"form": "[Ga(NO₂)(H₂O)₅]²⁺", "spin": "singlet", "shape": "octahedral", "donors": {"N of NO₂": 1, "H₂O": 5}, "free_energy_above_it_with_no_outer_waters_kJ_per_mol": {"ωB97M-V": 22.0, "PBE0-D3(BJ)": 12.0, "r²SCAN-D4": 11.7, "LC-ωPBE-D3(BJ)": 16.6}}], "B3LYP-D4_harmonic_wavenumbers_cm⁻¹": "44 86 91 99 107 127 136 148 155 161 184 201 202 216 232 238 266 319 340 401 408 422 432 480 491 502 517 568 737 741 754 763 764 869 1068 1550 1588 1595 1598 1599 1612 3625 3708 3709 3712 3716 3755 3780 3781 3783 3785", "B3LYP-D4_atoms_Å": "Ga 0.000 0.000 0.000; O -0.992 -0.542 3.736; N -1.071 -0.469 2.536; O 0.036 -0.082 1.949; O 1.998 0.122 0.035; O -0.168 2.007 0.026; O 0.011 0.058 -2.010; O -2.000 -0.101 -0.052; O 0.126 -2.010 -0.147; H 2.408 0.443 0.858; H 2.413 0.611 -0.698; H -0.968 2.381 -0.385; H 0.589 2.520 -0.309; H 0.200 0.917 -2.428; H 0.562 -0.605 -2.465; H -2.358 -0.455 0.788; H -2.400 -0.609 -0.780; H 1.007 -2.375 -0.347; H -0.499 -2.441 -0.757", "its_clusters_with_outer_waters": [{"hydrogen_bonds_given_to_the_outer_waters": 10, "hydrogen_bonds_taken_from_them": 2, "ωB97M-V_charge_on_them_e": 0.81, "B3LYP-D4_bonds_to_the_centre_Å": {"O of NO₂": [2.002], "H₂O": [1.994, 2.0, 2.003, 2.011, 2.013]}, "ωB97M-V_chemical_potential_less_that_with_no_outer_waters_kJ_per_mol": -74.5}], "the_first_cluster's_B3LYP-D4_atoms_Å": "Ga 0.000 0.000 0.000; O -0.394 0.458 3.931; N -0.082 0.697 2.783; O -0.452 -0.222 1.938; O 1.900 0.455 0.441; O -0.405 1.970 0.066; O 0.442 0.143 -1.957; O -1.927 -0.399 -0.359; O 0.483 -1.935 -0.016; H 2.247 1.252 -0.058; H 2.524 -0.300 0.276; H -1.333 2.135 0.397; H -0.335 2.406 -0.825; H 0.275 1.048 -2.333; H 0.009 -0.524 -2.560; H -2.282 -1.306 -0.095; H -2.268 -0.225 -1.283; H 1.459 -2.107 -0.086; H -0.002 -2.555 -0.631; O -2.614 2.596 -3.551; H -2.675 2.692 -4.514; H -2.766 1.636 -3.374; O -0.807 -1.656 -3.478; H -0.440 -1.968 -4.318; H -0.898 -2.447 -2.889; O 3.148 -1.885 0.023; H 3.602 -2.288 0.809; H 3.714 -2.051 -0.745; O 4.244 -2.923 2.267; H 4.842 -2.299 2.709; H 4.778 -3.724 2.141; O -2.920 1.959 0.938; H -3.572 2.466 0.430; H -2.949 1.056 0.563; O -2.867 -0.039 -2.830; H -2.225 -0.652 -3.265; H -3.741 -0.444 -2.944; O 2.759 2.603 -0.861; H 3.026 2.376 -1.766; H 1.989 3.184 -0.976; O -1.702 -2.620 2.763; H -1.009 -3.273 2.945; H -1.220 -1.784 2.575; O -2.825 -2.772 0.301; H -3.809 -2.862 0.337; H -2.484 -2.846 1.228; O -5.553 -3.007 0.396; H -6.008 -2.170 0.210; H -5.910 -3.628 -0.259; O -0.161 2.693 -2.494; H 0.424 3.356 -2.888; H -1.042 2.757 -2.958; O -1.023 -3.519 -1.527; H -1.797 -3.419 -0.914; H -0.820 -4.466 -1.576"}], "run_times": ["a search by a learned potential (OrbMol-v2, with a cheap continuum), with single points by B3LYP-D4 in C-PCM water in PySCF, 3 runs (3 to 22 atoms): 18 to 231 s each on 8 vCPUs (AMD EPYC).", "relaxation of the likeliest forms by B3LYP-D4 in C-PCM water, in PySCF, 2 runs (19 atoms): 287 to 556 s each on 8 vCPUs (AMD EPYC, Intel Xeon).", "a search by a learned potential (OrbMol-v2, with a cheap continuum), with single points and forces by B3LYP-D4 in C-PCM water in PySCF, 2 runs (19 to 22 atoms): 124 to 378 s each on 8 vCPUs (AMD EPYC, Intel Xeon).", "relaxation of the likeliest forms by B3LYP-D4 in C-PCM water, in PySCF, 2 runs (3 atoms): 17 to 52 s each on 4 vCPUs (AMD EPYC, Intel Xeon).", "vibrations by B3LYP-D4 in C-PCM water, in PySCF, 2 runs (3 atoms): 5 to 14 s each on 4 vCPUs (AMD EPYC, Intel Xeon).", "def2-TZVPD single points in PySCF, in four functionals in SMD water, and in ωB97M-V also in C-PCM and a vacuum, 9 runs (3 to 19 atoms): 11 to 678 s each on 4 vCPUs (AMD EPYC, Intel Xeon).", "vibrations by B3LYP-D4 in C-PCM water, in PySCF, 4 runs (16 to 19 atoms): 228 to 444 s each on 16 vCPUs (AMD EPYC, Intel Xeon).", "a search of outer waters by a learned potential (OrbMol-v2, with a cheap continuum), 7 runs (39 to 55 atoms): 355 to 1,266 s each on 32 vCPUs (AMD EPYC, Intel Xeon).", "relaxation with outer waters by B3LYP-D4 in C-PCM water, in PySCF, 7 runs (39 to 55 atoms): 247 to 1,316 s each on 16 vCPUs (AMD EPYC, Intel Xeon).", "vibrations with outer waters by B3LYP-D4 in C-PCM water, in PySCF, 11 runs (39 to 55 atoms): 815 to 2,632 s each on 32 vCPUs (AMD EPYC, Intel Xeon).", "def2-TZVPD single points in PySCF, in three functionals in SMD water, 3 runs (55 atoms): 912 to 1,044 s each on 16 vCPUs (AMD EPYC).", "def2-TZVPD single points in PySCF, in three functionals in SMD water, 3 runs (39 atoms): 822 to 1,044 s each on 8 vCPUs (AMD EPYC, Intel Xeon).", "def2-TZVPD single points in PySCF, in three functionals in SMD water (55 atoms): 692 s on 32 vCPUs (Intel Xeon)."]}